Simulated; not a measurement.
{"formula": "Cu2CoMn3(PO4)6", "space_group": "P1", "property": "orbital make-up of the electronic states", "method": {"name": "r²SCAN+U (U = 3 eV on Cu, 2.3 eV on Co and 1.7 eV on Mn), with Löwdin's projections of the states", "program": "our DFT code", "known_error": "In our tests on eleven compounds of Cr to Ni, VASP's U, which acts on other orbitals than our DFT code's, gave the d states 1 to 9 points more of the valence edge, in one made the lowest empty state another band's, and moved the d states' centre up by up to 0.4 eV and the anion's p down by up to 0.6 in the five where those were compared, while another choice of orbitals often changes a share by 10 to 60% of itself."}, "notes": ["Our DFT code projects the states on free atoms' orbitals, made orthogonal by Löwdin's method, and our own script averages over energy, so counts and shares are approximate.", "A shell's centre is the mean energy of the middle 80% of its filled states, over all its element's atoms, and its marks are the means around their 10% and 90% points. Its count includes its share of the bonds, so a formally empty shell has one too.", "What a shell has below the lowest energy that is counted, as in the 2s bands of N, O and F, is left out, so its count can be short.", "Energies are from the valence-band top, and states are counted down to −12 eV. A shell may have gaps between its marks, so its centre is a mean and needn't be a level. Weight in a distant band can pull a mark far out, and the centre too.", "The U lowers the filled states of the shell that it acts on and raises the empty ones, so these figures depend on its size.", "The shares of the highest filled and the lowest empty state are means over any states that are degenerate with them. Those within 0.3 eV can differ, since a flatter band nearby can outweigh that state.", "The rest of the states lies in shells that aren't named, such as most elements' outer s, or in no orbital, as between the atoms. Most metals' empty p shells aren't projected on, so their neighbours' counts and shares take in part of that weight.", "The remaining notes are on the crystal's structure and ground state.", "In our tests on ten oxides and oxychlorides of divalent Cu, the gap in r²SCAN with a U missed measured ones by 0.4 eV on average, and was from 1.0 too narrow to 0.4 too wide.", "r²SCAN+U can choose the wrong magnetic order, or give one to a crystal that really has none.", "Where Cu is beyond divalent, the gap and the moments can be false: r²SCAN with a U gave both to LaCuO₃, whose films are paramagnetic metals (Wang et al., arXiv:2504.07369, 2025).", "With a U, an order of the d orbitals can distort a crystal far more than it really does."], "caution": "The crystal's structure or ground state is in some doubt; see the notes after the results.", "values": {"filled_shells": {"Cu 3d": {"electrons_per_atom": 9.1, "centre_eV": -4.31, "lower_mark_eV": -6.4, "upper_mark_eV": -2.4}, "Co 3d": {"electrons_per_atom": 6.7, "centre_eV": -5.41, "lower_mark_eV": -8.1, "upper_mark_eV": -1.8}, "Mn 3d": {"electrons_per_atom": 4.8, "centre_eV": -4.66, "lower_mark_eV": -7.5, "upper_mark_eV": -1.5}, "P 3p": {"electrons_per_atom": 1.0, "centre_eV": -5.97, "lower_mark_eV": -7.8, "upper_mark_eV": -3.0}, "O 2p": {"electrons_per_atom": 5.0, "centre_eV": -3.81, "lower_mark_eV": -7.8, "upper_mark_eV": -1.2}}, "shares_within_0.3_eV_of_the_valence_band_top_percent": {"O 2p": 48, "Mn 3d": 43, "P 3p": 2, "Co 3d": 1, "the rest": 6}, "shares_within_0.3_eV_of_the_conduction_band_bottom_percent": {"Cu 3d": 65, "O 2p": 19, "Mn 3d": 8, "P 3p": 1, "the rest": 7}, "shares_of_the_highest_filled_state_percent": {"O 2p": 51, "Mn 3d": 40, "Co 3d": 2, "P 3p": 1, "the rest": 5}, "shares_of_the_lowest_empty_state_percent": {"Cu 3d": 64, "O 2p": 14, "Mn 3d": 12, "P 3p": 1, "the rest": 8}, "other_spins_edge_below_the_valence_band_top_eV": 0.7, "other_spins_edge_above_the_conduction_band_bottom_eV": 0.34, "top_and_bottom_have_opposite_spins": true}, "structure": {"cell": {"a": 8.164, "b": 8.291, "c": 8.434, "alpha": 117.81, "beta": 92, "gamma": 118.4}, "sites": [["Cu", "1a", 0, 0, 0], ["Cu", "1a", 0.4989, 0.0048, 0.5037], ["Co", "1a", 0.3565, 0.2879, 0.6469], ["Mn", "1a", 0.139, 0.7145, 0.8549], ["Mn", "1a", 0.6363, 0.711, 0.3505], ["Mn", "1a", 0.8599, 0.2856, 0.145], ["P", "1a", 0.0421, 0.7866, 0.2473], ["P", "1a", 0.2526, 0.516, 0.4676], ["P", "1a", 0.4462, 0.207, 0.9604], ["P", "1a", 0.5494, 0.7888, 0.0354], ["P", "1a", 0.7465, 0.4832, 0.5297], ["P", "1a", 0.9543, 0.2159, 0.7551], ["O", "1a", 0.0092, 0.4473, 0.8269], ["O", "1a", 0.0513, 0.8161, 0.0751], ["O", "1a", 0.0871, 0.334, 0.2718], ["O", "1a", 0.1058, 0.174, 0.6854], ["O", "1a", 0.1902, 0.6352, 0.6264], ["O", "1a", 0.2407, 0.0142, 0.9348], ["O", "1a", 0.244, 0.9587, 0.4047], ["O", "1a", 0.3185, 0.39, 0.5032], ["O", "1a", 0.3868, 0.8199, 0.9944], ["O", "1a", 0.412, 0.6962, 0.4466], ["O", "1a", 0.4333, 0.1731, 0.7647], ["O", "1a", 0.4626, 0.4093, 0.1106], ["O", "1a", 0.5243, 0.5808, 0.8825], ["O", "1a", 0.5602, 0.8205, 0.2311], ["O", "1a", 0.5866, 0.3062, 0.552], ["O", "1a", 0.6154, 0.1861, 0.006], ["O", "1a", 0.6845, 0.61, 0.4911], ["O", "1a", 0.7511, 0.0534, 0.602], ["O", "1a", 0.7557, 0.9801, 0.0612], ["O", "1a", 0.8083, 0.3603, 0.3716], ["O", "1a", 0.8843, 0.8207, 0.309], ["O", "1a", 0.9118, 0.6642, 0.726], ["O", "1a", 0.9465, 0.1837, 0.9258], ["O", "1a", 0.9968, 0.5605, 0.1849]], "relaxed_in": "r²SCAN+U (U = 3 eV on Cu, 2.3 eV on Co and 1.7 eV on Mn)", "starting_structure": "a calculated one from the Alexandria database"}, "ground_state": {"method": "r²SCAN+U", "program": "our DFT code", "energy_above_hull_meV_per_atom": 55, "magnetic_order": "ferrimagnetic", "kind_of_order_is_decided_in_this_method": false}, "notes_on_the_results": {"notes": ["The remaining notes are on the crystal's structure and ground state.", "The crystal's relaxation began in space group R3 with 36 atoms in the primitive cell, and didn't keep that symmetry.", "The electrons with a U may settle in several states, and this is the lowest that a search found in this cell."]}, "run_times": {"this_property": ["Our DFT code, r²SCAN+U single point with density of states (36 atoms, 100 k-points, 576-point k-mesh for the density of states, spin-polarised): 14 min on 16 vCPUs (AMD EPYC)."]}}